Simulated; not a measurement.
{"material": "Nb₄N₅ on GaN(10-10)", "family": "contacts to nitride semiconductors", "design": {"semiconductor": "GaN", "face": "(10-10)", "contact": "Nb4N5"}, "name": "Nb₄N₅ on GaN(10-10)", "semiconductor": "GaN", "semiconductor_face": "(10-10)", "contact": "Nb4N5", "contact_structure": "relaxed from COD 1539323", "contact_space_group": "I4/m", "spin": "none, so any magnetic order is left out", "terminating_element": null, "segregated_element": null, "method": "Periodic cells of alternating semiconductor and contact, each with two interfaces and its own orientation of the contact, which takes the strain. The learned potential PET-MAD chose each cell's endings and arrangement. Our DFT code then relaxed all but the semiconductor's middle in r²SCAN (PAW, 480 eV). A barrier joins r²SCAN's Fermi level to the bulk's HSE06 band edges through the electrostatic potential in that middle, with spin–orbit coupling in the valence edge. It and the interface energy are means of the cell's two interfaces. The interface energy is against the bulk semiconductor and the strained contact, whose strain energy is the learned potential's, at the chemical potentials given, which are in the middle of any range that is left free, and against the pure element for any added atoms. That with no reservoir has each cell at the potentials that favour it least, of those that the two crystals allow. A relaxation has settled once its forces are under 0.12 eV/Å and the next step promises under 0.03 eV, or once they are under 0.35 eV/Å and two steps have gained under 0.03 eV.", "check_against_measurements": {"summary": "This method failed its comparison with measurements on such contacts. Against published electron barriers of 13 contacts on GaN and AlN, it was 1.16 eV off (root mean square), though studies of n-type and p-type layers differ by more than that among themselves. Within one study, the difference between two contacts was 1.00 eV off, which is worse than the 0.42 eV of predicting none. AlGaN₂, BN, most compounds and interface energies are unchecked. That comparison came before the search was made to favour stoichiometric faces, and a rerun of most of its cases was still worse than predicting none. The calculated gaps of GaN and AlN are 3.15 and 5.61 eV, against a measured 3.43 (Liu et al., MRS Proceedings) and 6.02 (Physical Review B 82, 075208, 2010). So these values are this method's, and aren't known to be a real contact's.", "properties": {}}, "notes": ["with one cell, the barrier is that of the arrangement found, and another search could give a different one", "every interface is clean and at 0 K; the search lets the outer 3 to 4 Å of each crystal mix, which for a reactive metal can take up most or all of the contact, as that may be only 11 Å thick", "the search is short and can miss the lowest arrangement, and the barriers have no image lowering or band bending", "the k-mesh is shifted to leave out the zone's centre, so states at a band's very edge aren't sampled; a negative barrier means that the Fermi level lies in the band, and its size is rough", "VASP supplied the band edges' small steps from the k-mesh to the true extrema, and the spin–orbit shift"], "electron_barrier_eV": 0.66, "hole_barrier_eV": 2.49, "hse06_band_gap_eV": 3.15, "interface_energy_J_per_m2": 1.68, "interface_energy_with_no_reservoir_J_per_m2": 1.92, "values_are": "means over the cells", "cells_without_a_result": 0, "barrier_standard_error_eV": 0.27, "barrier_standard_error_is": "from the 0.27 eV by which such a contact's cells usually scatter", "chemical_potentials_against_the_elements_eV": {"Ga": -0.65, "N": -0.65, "Nb": -1.96}, "cells": [{"contact_face": "(110)", "contact_strains_percent": [6.7, -0.6], "area_angstrom2": 66.2, "formula": "Ga64N112Nb36", "electron_barrier_eV": 0.66, "hole_barrier_eV": 2.49, "interface_energy_J_per_m2": 1.68, "k_mesh": [4, 4, 1], "largest_force_eV_per_angstrom": 0.127, "relaxation_settled": true, "thickest_mixed_layer_angstrom": 0.0, "contact_atoms": 84, "contact_atoms_over_3.6_angstrom_from_the_semiconductors": 63, "structure_from_the_learned_potential": {"lattice_angstrom": [[6.377, 5.194, 0.0], [-6.377, 5.194, 0.0], [-2.799, 2.417, 37.571]], "species": ["Nb", "Nb", "Nb", "N", "N", "N", "Nb", "Nb", "N", "N", "Nb", "N", "N", "N", "N", "Nb", "Nb", "Nb", "N", "N", "N", "N", "N", "N", "Ga", "Ga", "Ga", "N", "Ga", "Ga", "Ga", "N", "N", "Ga", "N", "N", "Ga", "N", "N", "Ga", "Ga", "N", "Ga", "Ga", "N", "N", "Ga", "N", "Ga", "N", "N", "Ga", "Ga", "Ga", "N", "Ga", "N", "Ga", "N", "Ga", "N", "Ga", "N", "Ga", "N", "Ga", "N", "Ga", "N", "Ga", "N", "Ga", "N", "Ga", "N", "Ga", "N", "Ga", "N", "Ga", "N", "Ga", "N", "Ga", "N", "Ga", "N", "Ga", "N", "Ga", "N", "Ga", "N", "Ga", "N", "Ga", "N", "Ga", "N", "Ga", "N", "Ga", "N", "Ga", "N", "Ga", "N", "Ga", "N", "Ga", "N", "Ga", "N", "Ga", "N", "Ga", "N", "Ga", "Ga", "Ga", "N", "N", "N", "Ga", "N", "Ga", "Ga", "N", "N", "Ga", "Ga", "N", "N", "N", "N", "Ga", "Ga", "N", "N", "Ga", "Ga", "Ga", "N", "Ga", "Ga", "Ga", "N", "N", "N", "N", "N", "N", "Nb", "Nb", "Nb", "N", "N", "N", "Nb", "N", "N", "Nb", "N", "Nb", "N", "N", "N", "Nb", "Nb", "Nb", "N", "N", "N", "Nb", "Nb", "Nb", "N", "N", "N", "Nb", "Nb", "Nb", "N", "N", "N", "Nb", "Nb", "Nb", "N", "N", "N", "N", "N", "N", "Nb", "Nb", "Nb", "N", "N", "N", "Nb", "Nb", "Nb", "N", "N", "N", "Nb", "Nb", "Nb", "N", "N", "N"], "cartesian_positions_angstrom": [[0.243, 6.885, -14.566], [-3.986, 6.908, -14.533], [-1.876, 1.687, -14.503], [-1.864, 7.067, -14.353], [2.351, 7.002, -14.325], [0.276, 1.85, -14.214], [0.251, 10.065, -13.606], [2.389, 4.831, -13.587], [0.235, 4.815, -13.563], [-3.984, 4.844, -13.553], [-1.882, 4.664, -13.495], [4.512, 4.868, -13.486], [0.224, 8.133, -12.72], [-1.941, 2.888, -12.696], [2.438, 2.928, -12.699], [-1.842, 7.73, -12.321], [2.212, 7.73, -12.252], [0.398, 2.557, -12.074], [-1.81, 5.954, -11.797], [2.179, 5.95, -11.761], [0.536, 0.769, -11.684], [-1.623, 8.47, -10.273], [1.703, 8.446, -10.278], [1.445, 3.208, -10.187], [-4.867, 5.19, -10.109], [1.614, 5.145, -10.091], [-1.6, 5.12, -10.068], [-1.478, 3.219, -10.047], [4.794, 5.113, -9.805], [0.047, 7.792, -9.326], [-3.264, 7.777, -9.308], [-3.245, 5.828, -9.244], [0.019, 5.856, -9.243], [-3.106, 2.604, -9.232], [3.186, 5.823, -9.14], [-0.007, 0.614, -9.05], [-0.011, 2.588, -9.055], [3.178, 3.22, -7.433], [0.005, 8.402, -7.436], [-3.207, 5.19, -7.369], [0.003, 5.209, -7.358], [-3.188, 3.232, -7.385], [3.178, 5.175, -7.292], [0.008, 10.347, -7.243], [0.014, 3.254, -7.272], [-1.606, 5.829, -6.469], [-1.597, 7.778, -6.486], [1.586, 5.835, -6.432], [1.595, 7.786, -6.46], [-4.769, 5.829, -6.412], [4.773, 5.827, -6.404], [1.616, 2.592, -6.416], [-1.606, 2.6, -6.413], [1.591, 5.196, -4.584], [1.604, 3.242, -4.593], [-1.596, 5.201, -4.602], [-1.6, 3.246, -4.592], [4.78, 5.181, -4.571], [-1.594, 8.419, -4.633], [-4.776, 5.186, -4.575], [1.591, 8.426, -4.618], [0.0, 2.599, -3.682], [0.0, 0.642, -3.682], [-3.188, 2.599, -3.682], [3.188, 5.836, -3.682], [3.188, 2.599, -3.682], [-3.188, 5.836, -3.682], [0.0, 7.792, -3.682], [0.0, 5.836, -3.682], [3.188, 5.196, -1.841], [3.188, 3.239, -1.841], [0.0, 5.196, -1.841], [0.0, 3.239, -1.841], [0.0, 0.002, -1.841], [0.0, 8.433, -1.841], [-3.188, 5.196, -1.841], [-3.188, 3.239, -1.841], [1.594, 2.599, -0.92], [-4.783, 5.836, -0.92], [-1.594, 2.599, -0.92], [4.783, 5.836, -0.92], [-1.594, 7.792, -0.92], [-1.594, 5.836, -0.92], [1.594, 7.792, -0.92], [1.594, 5.836, -0.92], [4.783, 5.196, 0.92], [-1.594, 8.433, 0.92], [1.594, 5.196, 0.92], [1.594, 3.239, 0.92], [-4.783, 5.196, 0.92], [1.594, 8.433, 0.92], [-1.594, 5.196, 0.92], [-1.594, 3.239, 0.92], [3.188, 2.599, 1.841], [-3.188, 5.836, 1.841], [0.0, 2.599, 1.841], [0.0, 0.642, 1.841], [0.0, 7.792, 1.841], [0.0, 5.836, 1.841], [-3.188, 2.599, 1.841], [3.188, 5.836, 1.841], [0.0, 0.002, 3.682], [0.0, 8.433, 3.682], [3.188, 5.196, 3.682], [3.188, 3.239, 3.682], [-3.188, 5.196, 3.682], [-3.188, 3.239, 3.682], [0.0, 5.196, 3.682], [0.0, 3.239, 3.682], [-1.59, 7.788, 4.577], [-1.589, 5.835, 4.606], [1.595, 2.596, 4.573], [-4.782, 5.834, 4.6], [1.596, 7.79, 4.596], [1.594, 5.834, 4.629], [-1.598, 2.596, 4.577], [4.775, 5.836, 4.602], [-4.78, 5.193, 6.429], [4.763, 5.195, 6.432], [-1.579, 5.197, 6.439], [1.595, 3.243, 6.415], [-1.606, 3.243, 6.421], [-1.584, 8.434, 6.424], [1.594, 5.201, 6.475], [1.6, 8.428, 6.463], [-3.18, 7.784, 7.276], [-0.011, 2.598, 7.274], [-0.019, 0.639, 7.324], [-3.174, 5.827, 7.346], [-0.004, 7.774, 7.332], [3.204, 7.78, 7.347], [3.194, 5.832, 7.425], [-0.006, 5.829, 7.428], [3.173, 3.278, 9.124], [0.003, 3.285, 9.119], [0.021, 10.374, 9.15], [-3.203, 5.187, 9.194], [-0.019, 8.415, 9.205], [-3.136, 3.221, 9.232], [3.202, 5.217, 9.294], [-0.026, 5.225, 9.309], [1.583, 2.473, 9.763], [-4.802, 5.848, 9.979], [-1.644, 7.799, 10.017], [1.606, 7.812, 10.039], [-1.514, 2.597, 10.069], [4.876, 5.792, 10.202], [-1.683, 5.827, 10.225], [1.601, 5.808, 10.257], [-2.327, 8.063, 11.829], [-0.688, 2.725, 11.833], [1.63, 8.034, 11.93], [-2.35, 6.247, 12.281], [-0.891, 0.787, 12.232], [1.566, 6.203, 12.376], [3.666, 5.828, 12.753], [-4.38, 5.911, 12.75], [-0.383, 5.764, 12.781], [-4.632, 4.19, 13.48], [1.68, 3.889, 13.566], [-0.428, 9.36, 13.517], [-0.43, 3.727, 13.526], [-2.563, 3.898, 13.689], [3.797, 3.845, 13.67], [-0.447, 1.753, 14.372], [-2.482, 6.974, 14.398], [1.69, 6.889, 14.443], [1.744, 1.92, 14.601], [-0.383, 7.049, 14.685], [3.776, 7.093, 14.695], [-0.421, 4.991, 15.453], [3.827, 4.961, 15.476], [-4.673, 5.014, 15.44], [-0.429, 10.288, 15.469], [-2.536, 4.979, 15.566], [1.702, 4.925, 15.562], [1.702, 2.923, 16.444], [-0.405, 8.158, 16.436], [-2.56, 2.94, 16.458], [-0.423, 6.171, 17.29], [3.83, 6.138, 17.28], [-4.672, 6.171, 17.274], [-0.418, 0.803, 17.467], [-2.543, 6.039, 17.472], [1.7, 6.009, 17.465], [1.702, 3.91, 18.275], [-0.418, 9.066, 18.236], [-2.542, 3.926, 18.281], [-0.417, 4.094, 18.396], [3.832, 4.096, 18.399], [-4.675, 4.105, 18.389], [1.702, 1.899, 19.251], [-0.416, 7.112, 19.269], [3.833, 7.103, 19.25], [-0.422, 2.071, 19.36], [-2.544, 7.275, 19.356], [1.706, 7.276, 19.351], [1.706, 5.194, 20.187], [5.957, 5.174, 20.175], [-2.547, 5.165, 20.177], [-4.675, 5.009, 20.371], [-0.426, 5.013, 20.386], [3.838, 5.03, 20.382], [-2.559, 8.247, 21.184], [1.708, 8.271, 21.196], [-0.417, 3.062, 21.199], [1.708, 6.323, 22.074], [-0.417, 1.092, 22.065], [-2.546, 6.251, 22.09], [-4.674, 6.201, 22.161], [-0.419, 6.23, 22.144], [3.831, 6.236, 22.154]]}, "structure_relaxed_in_r2scan": {"lattice_angstrom": [[6.377, 5.194, 0.0], [-6.377, 5.194, 0.0], [-3.013, 2.519, 37.541]], "species": ["Nb", "Nb", "Nb", "N", "N", "N", "Nb", "Nb", "N", "N", "Nb", "N", "N", "N", "N", "Nb", "Nb", "Nb", "N", "N", "N", "N", "N", "N", "Ga", "Ga", "Ga", "N", "Ga", "Ga", "Ga", "N", "N", "Ga", "N", "N", "Ga", "N", "N", "Ga", "Ga", "N", "Ga", "Ga", "N", "N", "Ga", "N", "Ga", "N", "N", "Ga", "Ga", "Ga", "N", "Ga", "N", "Ga", "N", "Ga", "N", "Ga", "N", "Ga", "N", "Ga", "N", "Ga", "N", "Ga", "N", "Ga", "N", "Ga", "N", "Ga", "N", "Ga", "N", "Ga", "N", "Ga", "N", "Ga", "N", "Ga", "N", "Ga", "N", "Ga", "N", "Ga", "N", "Ga", "N", "Ga", "N", "Ga", "N", "Ga", "N", "Ga", "N", "Ga", "N", "Ga", "N", "Ga", "N", "Ga", "N", "Ga", "N", "Ga", "N", "Ga", "N", "Ga", "Ga", "Ga", "N", "N", "N", "Ga", "N", "Ga", "Ga", "N", "N", "Ga", "Ga", "N", "N", "N", "N", "Ga", "Ga", "N", "N", "Ga", "Ga", "Ga", "N", "Ga", "Ga", "Ga", "N", "N", "N", "N", "N", "N", "Nb", "Nb", "Nb", "N", "N", "N", "Nb", "N", "N", "Nb", "N", "Nb", "N", "N", "N", "Nb", "Nb", "Nb", "N", "N", "N", "Nb", "Nb", "Nb", "N", "N", "N", "Nb", "Nb", "Nb", "N", "N", "N", "Nb", "Nb", "Nb", "N", "N", "N", "N", "N", "N", "Nb", "Nb", "Nb", "N", "N", "N", "Nb", "Nb", "Nb", "N", "N", "N", "Nb", "Nb", "Nb", "N", "N", "N"], "cartesian_positions_angstrom": [[0.466, 6.654, -14.524], [-3.794, 6.719, -14.56], [-1.74, 1.54, -14.461], [-1.667, 7.036, -14.362], [2.531, 6.918, -14.357], [0.435, 1.724, -14.332], [0.466, 10.068, -13.615], [2.571, 4.854, -13.621], [0.429, 4.547, -13.476], [-3.797, 4.726, -13.524], [-1.746, 4.534, -13.423], [4.709, 4.79, -13.466], [0.414, 8.056, -12.715], [-1.912, 2.774, -12.688], [2.684, 2.825, -12.683], [-1.58, 7.668, -12.385], [2.363, 7.712, -12.168], [0.853, 2.618, -12.148], [-1.616, 5.896, -11.809], [2.328, 5.912, -11.745], [0.736, 0.766, -11.758], [-1.601, 8.476, -10.268], [1.716, 8.442, -10.235], [1.472, 3.247, -10.192], [-4.843, 5.21, -10.155], [1.632, 5.193, -10.096], [-1.595, 5.142, -10.052], [-1.574, 3.275, -9.934], [4.788, 5.138, -9.883], [0.049, 7.813, -9.328], [-3.231, 7.805, -9.317], [-3.242, 5.867, -9.239], [0.04, 5.875, -9.222], [-3.135, 2.617, -9.153], [3.201, 5.834, -9.112], [-0.008, 0.628, -9.098], [-0.044, 2.598, -9.126], [3.183, 3.23, -7.419], [0.006, 8.42, -7.422], [-3.207, 5.203, -7.383], [0.011, 5.205, -7.37], [-3.207, 3.248, -7.313], [3.187, 5.181, -7.293], [0.008, 10.37, -7.285], [0.024, 3.252, -7.294], [-1.599, 5.833, -6.469], [-1.594, 7.784, -6.49], [1.589, 5.838, -6.423], [1.58, 7.792, -6.439], [-4.772, 5.838, -6.418], [4.784, 5.839, -6.404], [1.614, 2.598, -6.43], [-1.594, 2.612, -6.42], [1.59, 5.195, -4.59], [1.603, 3.242, -4.59], [-1.595, 5.204, -4.613], [-1.595, 3.25, -4.584], [4.783, 5.188, -4.582], [-1.594, 8.424, -4.628], [-4.778, 5.192, -4.588], [1.586, 8.434, -4.595], [0.0, 2.599, -3.682], [0.0, 0.642, -3.682], [-3.188, 2.599, -3.682], [3.188, 5.836, -3.682], [3.188, 2.599, -3.682], [-3.188, 5.836, -3.682], [0.0, 7.792, -3.682], [0.0, 5.836, -3.682], [3.188, 5.196, -1.841], [3.188, 3.239, -1.841], [0.0, 5.196, -1.841], [0.0, 3.239, -1.841], [0.0, 0.002, -1.841], [0.0, 8.433, -1.841], [-3.188, 5.196, -1.841], [-3.188, 3.239, -1.841], [1.594, 2.599, -0.92], [-4.783, 5.836, -0.92], [-1.594, 2.599, -0.92], [4.783, 5.836, -0.92], [-1.594, 7.792, -0.92], [-1.594, 5.836, -0.92], [1.594, 7.792, -0.92], [1.594, 5.836, -0.92], [4.783, 5.196, 0.92], [-1.594, 8.433, 0.92], [1.594, 5.196, 0.92], [1.594, 3.239, 0.92], [-4.783, 5.196, 0.92], [1.594, 8.433, 0.92], [-1.594, 5.196, 0.92], [-1.594, 3.239, 0.92], [3.188, 2.599, 1.841], [-3.188, 5.836, 1.841], [0.0, 2.599, 1.841], [0.0, 0.642, 1.841], [0.0, 7.792, 1.841], [0.0, 5.836, 1.841], [-3.188, 2.599, 1.841], [3.188, 5.836, 1.841], [0.0, 0.002, 3.682], [0.0, 8.433, 3.682], [3.188, 5.196, 3.682], [3.188, 3.239, 3.682], [-3.188, 5.196, 3.682], [-3.188, 3.239, 3.682], [0.0, 5.196, 3.682], [0.0, 3.239, 3.682], [-1.591, 7.79, 4.589], [-1.587, 5.837, 4.596], [1.595, 2.598, 4.582], [-4.782, 5.836, 4.59], [1.594, 7.791, 4.607], [1.594, 5.836, 4.622], [-1.598, 2.596, 4.586], [4.775, 5.837, 4.594], [-4.782, 5.197, 6.432], [4.762, 5.198, 6.439], [-1.576, 5.198, 6.442], [1.598, 3.245, 6.407], [-1.605, 3.242, 6.418], [-1.585, 8.436, 6.424], [1.593, 5.203, 6.484], [1.596, 8.431, 6.458], [-3.182, 7.789, 7.296], [-0.006, 2.597, 7.284], [-0.019, 0.642, 7.312], [-3.171, 5.834, 7.321], [-0.007, 7.78, 7.355], [3.2, 7.782, 7.357], [3.192, 5.837, 7.416], [-0.006, 5.837, 7.418], [3.174, 3.285, 9.122], [0.011, 3.29, 9.102], [0.015, 10.383, 9.167], [-3.207, 5.189, 9.18], [-0.021, 8.422, 9.213], [-3.146, 3.227, 9.217], [3.198, 5.224, 9.315], [-0.02, 5.227, 9.32], [1.584, 2.496, 9.814], [-4.791, 5.867, 9.942], [-1.651, 7.816, 10.054], [1.606, 7.81, 10.074], [-1.515, 2.59, 10.052], [4.868, 5.805, 10.179], [-1.688, 5.831, 10.193], [1.594, 5.821, 10.246], [-2.395, 8.02, 11.84], [-0.7, 2.772, 11.79], [1.629, 8.033, 11.948], [-2.407, 6.186, 12.229], [-0.912, 0.768, 12.284], [1.527, 6.17, 12.442], [3.66, 5.862, 12.726], [-4.448, 5.951, 12.738], [-0.434, 5.832, 12.758], [-4.626, 4.196, 13.465], [1.63, 3.976, 13.556], [-0.455, 9.425, 13.455], [-0.486, 3.73, 13.43], [-2.555, 4.037, 13.626], [3.781, 3.86, 13.68], [-0.462, 1.77, 14.327], [-2.544, 7.013, 14.439], [1.656, 6.916, 14.425], [1.757, 1.988, 14.557], [-0.463, 7.176, 14.62], [3.736, 7.199, 14.676], [-0.452, 5.125, 15.421], [3.782, 5.014, 15.466], [-4.716, 5.082, 15.396], [-0.487, 10.301, 15.443], [-2.579, 4.982, 15.552], [1.677, 4.937, 15.539], [1.668, 3.002, 16.42], [-0.426, 8.257, 16.401], [-2.596, 3.034, 16.457], [-0.463, 6.327, 17.234], [3.771, 6.252, 17.234], [-4.67, 6.264, 17.208], [-0.448, 0.859, 17.424], [-2.549, 6.063, 17.454], [1.644, 6.042, 17.444], [1.632, 3.909, 18.334], [-0.398, 9.104, 18.269], [-2.589, 3.931, 18.395], [-0.469, 4.115, 18.342], [3.806, 4.132, 18.388], [-4.692, 4.158, 18.342], [1.693, 1.904, 19.249], [-0.477, 7.123, 19.262], [3.806, 7.14, 19.243], [-0.415, 2.115, 19.231], [-2.591, 7.331, 19.297], [1.646, 7.334, 19.274], [1.702, 5.218, 20.157], [5.896, 5.197, 20.152], [-2.584, 5.176, 20.181], [-4.74, 4.987, 20.368], [-0.439, 4.967, 20.358], [3.827, 4.949, 20.393], [-2.587, 8.2, 21.186], [1.653, 8.279, 21.186], [-0.416, 3.04, 21.147], [1.656, 6.382, 22.082], [-0.436, 1.159, 22.054], [-2.539, 6.182, 22.114], [-4.69, 6.171, 22.196], [-0.434, 6.205, 22.142], [3.791, 6.16, 22.155]]}}], "notes_on_the_results": {"notes": ["the search could add or remove atoms at the chemical potentials given, as if from a reservoir, and the interface energy includes what that gained; had the two crystals been their only source, with pure elements left over, the same cells would give 1.92 J/m², or less if those elements reacted in turn"]}, "run_times": ["structure search with the learned potential PET-MAD (212 atoms): 862 s on 16 vCPUs (Intel Xeon).", "r²SCAN relaxation in our DFT code (212 atoms): 560 s on 16 vCPUs (AMD EPYC).", "r²SCAN single point in our DFT code (212 atoms): 1,261 s on 16 vCPUs (AMD EPYC)."]}